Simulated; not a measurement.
{"formula": "Pd6Pt3Al", "space_group": "P2_1/m", "property": "orbital make-up of the electronic states", "method": {"name": "r²SCAN, with Löwdin's projections of the states", "program": "our DFT code", "known_error": "In our tests on 61 crystals, our DFT code and VASP agreed within 0.05 eV on a centre and 1 point on a share nine times in ten, but another choice of orbitals often changes a share by 10 to 60% of itself, and typically moves a centre by 0.1 eV, or by 0.3 for an early metal's d and 0.7 for a metal's p."}, "notes": ["Our DFT code projects the states on free atoms' orbitals, made orthogonal by Löwdin's method, and our own script averages over energy, so counts and shares are approximate.", "A shell's centre is the mean energy of the middle 80% of its filled states, over all its element's atoms, and its marks are the means around their 10% and 90% points. Its count includes its share of the bonds, so a formally empty shell has one too.", "Energies are from the Fermi level, and states are counted down to −12 eV, or −17 for Al 3p. A shell may have gaps between its marks, so its centre is a mean and needn't be a level. Weight in a distant band can pull a mark far out, and the centre too.", "Densities of states are of both spins, and are converged to about 5%, except beside narrow peaks and in dips. Those at the Fermi level are averaged over about 0.1 eV, so beside a steep edge they take in its tail.", "The rest of the states lies in shells that aren't named, such as most elements' outer s, or in no orbital, as between the atoms. Most metals' empty p shells aren't projected on, so their neighbours' counts and shares take in part of that weight.", "These states are calculated without spin–orbit coupling, which would split Pt 5d."], "structure": {"cell": {"a": 8.604, "b": 3.931, "c": 8.768, "beta": 92.03}, "sites": [["Pd", "2e", 0.0462, 0.25, 0.3929], ["Pd", "2e", 0.1543, 0.25, 0.6923], ["Pd", "2e", 0.2263, 0.25, 0.9939], ["Pd", "2e", 0.4495, 0.25, 0.5985], ["Pd", "2e", 0.6548, 0.25, 0.199], ["Pd", "2e", 0.8725, 0.25, 0.8213], ["Pt", "2e", 0.3457, 0.25, 0.2924], ["Pt", "2e", 0.5518, 0.25, 0.9007], ["Pt", "2e", 0.7502, 0.25, 0.5118], ["Al", "2e", 0.9397, 0.25, 0.1164]], "relaxed_in": "r²SCAN", "starting_structure": "a calculated one from the Alexandria database"}, "values": {"filled_shells": {"Pd 4d": {"electrons_per_atom": 9.3, "centre_eV": -2.85, "lower_mark_eV": -5.1, "upper_mark_eV": -0.7}, "Pt 5d": {"electrons_per_atom": 9.0, "centre_eV": -2.94, "lower_mark_eV": -5.3, "upper_mark_eV": -0.5}, "Al 3p": {"electrons_per_atom": 2.0, "centre_eV": -4.13, "lower_mark_eV": -6.6, "upper_mark_eV": -1.3}}, "states_at_the_fermi_level_per_eV_per_atom": 1.07, "mean_states_per_eV_per_atom_in_ranges_from_the_fermi_level": {"−1.5 to 0 eV": 1.42, "−0.3 to 0 eV": 1.37, "0 to 0.3 eV": 0.8, "0 to 1.5 eV": 0.42}, "shares_at_the_fermi_level_percent": {"Pd 4d": 51, "Pt 5d": 41, "Al 3p": 2, "the rest": 6}, "states_at_the_fermi_level_per_eV_per_atom_of_its_element": {"Pd 4d": 0.91, "Pt 5d": 1.47, "Al 3p": 0.17}}, "ground_state": {"method": "r²SCAN", "program": "our DFT code", "energy_above_hull_meV_per_atom": 21, "magnetic_order": "none"}, "notes_on_the_results": {"notes": ["Within 1.5 eV of the Fermi level the density of states, per eV and atom and averaged over about 0.1 eV, is highest (1.61) at the lower end of that range. Within 1.5 eV of the Fermi level it is lowest (0.27) at +1.35 eV."]}, "run_times": {"this_property": ["Our DFT code, r²SCAN single point with density of states (20 atoms, 144 k-points, 1,088-point k-mesh for the density of states): 1.7 min on 16 vCPUs (AMD EPYC)."]}}